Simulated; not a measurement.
{"fragment": "SiF3N(CH3)2", "formula": "SiC2H6NF3", "face": "C54-TiSi₂(131)", "about": "Part of a network of reactions for the thermal atomic layer deposition of TiSi2 on itself. The slab was cut from the crystal at rev-vdW-DF2's lattice (a = 4.805, b = 8.267, c = 8.541 Å), and is 7.5 Å thick, with its lowest 50% of atoms held and Si and Ti outermost. In rev-vdW-DF2 its surface energy is 10% above that of the lowest face that was tried, (111), at chemical potentials midway between those of the film's equilibria with its two neighbouring solids. In rev-vdW-DF2's tests of this slab with Cl, CO and an adatom, a finer k-mesh than the energies' moved an energy of adsorption by up to 0.01 eV (0.8%), a wider cell (where the site was the same) by 0.008 eV (0.5%), and more held layers by 0.01 eV (0.7%), where the percentages are of those energies' mean size. By rev-vdW-DF2's static energies this ending would take up more Si even at the film's Si-poor limit, so a lone fragment here binds to a face that would probably be partly covered. The film is taken to be this form of the crystal, though it may grow in another, or be amorphous.", "method": "Plane-wave PAW DFT. rev-vdW-DF2 made the structures and vibrations, from starts that learned potentials proposed, and r²SCAN+rVV10, optB88-vdW and RPBE are single points on those structures. optB88-vdW is close kin to rev-vdW-DF2, so their agreement shows little, and RPBE has no dispersion, so it binds large fragments too weakly. A star marks what is adsorbed. Each fragment is alone in its cell on a clean face, where a film that grows is crowded and rough. Energies are electronic, with no zero-point energy unless they say so. The slab is Ti24Si48, with its lowest 36 atoms held, in a cell of 1.11 nm² by 25 Å, with a dipole correction. Its k-mesh is 2×2 shifted for structures and 3×3 shifted for energies, which are extrapolated from a Gaussian smearing of 0.2 eV. Each energy had a search for lower electronic states. rev-vdW-DF2's also tested for a magnet, and the other methods have spin only where it found one. Free molecules and solids were relaxed in rev-vdW-DF2 too, in cells and meshes of their own, and each method has one cutoff for them and the slab. Atoms count as bonded within 1.22 times the sum of their covalent radii plus 0.1 Å, and hollows of different stacking aren't told apart. Wavenumbers are with the slab held still, so by the reduced mass the stretch of a bond to one of its atoms is too low, by up to about half where that atom is much the lighter.", "search": "The learned potential PET-MAD relaxed 112 starts, which were made by bringing the free molecule down onto the face, so a form that lies behind a barrier isn't among them. It then tried 96 changes to the lowest. Another learned potential relaxed 144 more starts. DFT relaxed 5 of the proposed structures.", "known_errors": ["Against 9 binding energies of H, O and small molecules on Ru, Rh and Ir, derived from measurements, the mean absolute error was 0.33 eV (29% of the mean size) in rev-vdW-DF2, 0.49 (43%) in r²SCAN+rVV10, 0.33 (29%) in optB88-vdW and 0.29 (25%) in RPBE. In rev-vdW-DF2, all of them were too strong. RPBE's error is mostly that of NH₃ and two alkanes, which it binds too weakly or not at all. In rev-vdW-DF2, 7 differences between them of over 0.2 eV (0.61 on average) were 25% off, and 100% had the right sign. So rev-vdW-DF2 missed our pass mark (0.2 eV and 25%, with differences under 50% off and 85% right in sign). Trends between faces are barely tested. No measured case had a halogen, a precursor or a large ligand, or was on Mo or a compound.", "A random 75 early fragments were searched again, about three times as hard and from another seed. In rev-vdW-DF2 that found a state over 0.1 eV lower (3% of a mean formation energy) in 6 of them, by at most 0.8 eV. The larger ones among them had had about 50 to 65 starts on PET-MAD, where later ones have 112."], "adsorption_energy_eV": {"reaction": "SiF3N(CH3)2(g) → SiF3N(CH3)2*", "rev-vdW-DF2": -1.09, "r²SCAN+rVV10": -1.22, "optB88-vdW": -1.19, "RPBE": -0.05, "range": "1.17 eV, 132% of their mean size (0.13 eV without RPBE)", "signs": "agree"}, "formation_energy_eV": {"reaction": "2 CH4(g) + NH3(g) + SiH4(g) + 3 HF(g) → SiF3N(CH3)2* + 6 H2(g)", "rev-vdW-DF2": -3.66, "r²SCAN+rVV10": -3.87, "optB88-vdW": -3.98, "RPBE": -1.69, "range": "2.29 eV, 69% of their mean size (0.32 eV without RPBE)", "signs": "agree"}, "desorption": {"about": "Whole, by detailed balance with an ideal gas, assuming that every collision sticks with no barrier, on 15 sites a nm². It may react sooner. The adsorbate's atoms vibrate harmonically on a rigid slab, with imaginary modes and those under 50 cm⁻¹ raised to that, which understates the entropy of what is loosely bound.", "°C": [200, 300, 400], "rev-vdW-DF2_zero_point_change_on_adsorbing_eV": 0.03, "free_energy_of_adsorption_at_10_Pa_eV": {"rev-vdW-DF2": [0.29, 0.56, 0.83], "r²SCAN+rVV10": [0.15, 0.43, 0.7], "optB88-vdW": [0.18, 0.45, 0.72]}, "log10_rate_constant_per_s": {"rev-vdW-DF2": [6.9, 8.7, 10.0], "r²SCAN+rVV10": [5.5, 7.6, 9.0], "optB88-vdW": [5.7, 7.8, 9.2], "range": [1.4, 1.1, 1.0]}, "unbound_at_this_structure_or_too_weakly_bound_for_a_rate_in": ["RPBE"]}, "in_rev-vdW-DF2": {"bonded": "N to 1 Ti", "bonds_to_the_slab_Å": {"N5–Ti(s)": [2.38]}, "own_bonds_Å": {"C1–N5": 1.5, "N5–C6": 1.5, "N5–Si10": 1.75, "Si10–F11": 1.58, "Si10–F12": 1.59, "Si10–F13": 1.58}, "bader_charge_e": -0.1, "bader_charges_e": {"C1": 0.25, "N5": -1.46, "C6": 0.25, "Si10": 3.24, "F11": -0.86, "F12": -0.84, "F13": -0.87}, "work_function_eV": {"clean": 4.38, "with_it": 3.87}, "d_band_centre_of_the_bonded_atoms_when_clean_eV": 0.95, "largest_move_of_a_slab_atom_Å": 0.13, "wavenumbers_cm-1": "23 32 51 64 78 131 156 201 214 252 257 279 288 314 374 396 459 649 825 884 927 961 982 1079 1089 1149 1213 1388 1415 1424 1436 1442 1455 2916 2920 2993 2999 3021 3031", "poses_and_their_eV_above_it_on_the_structures_mesh": [["N to 1 Ti", 0.0], ["N to 1 Ti", 0.03]], "structure_Å": "C1 0.00 0.00 2.90; H2 0.70 -0.79 2.60; H3 0.02 0.12 4.00; H4 0.31 0.94 2.43; N5 -1.39 -0.33 2.43; C6 -2.31 0.76 2.93; H7 -2.02 1.71 2.47; H8 -3.34 0.54 2.65; H9 -2.23 0.85 4.03; Si10 -1.89 -1.86 3.11; F11 -3.39 -2.21 2.74; F12 -1.85 -1.75 4.69; F13 -0.91 -3.03 2.71; Ti(s) -1.34 -0.41 0.05"}, "run_times": ["a search for a fragment's poses with the learned potential PET-MAD (85 atoms): 762 s on 16 vCPUs (Intel Xeon).", "relaxations with a learned potential, and not DFT (85 atoms): 35 s on one shared H100.", "rev-vdW-DF2 relaxation of a slab, 6 runs (72 to 85 atoms): 31 to 534 s each on 16 vCPUs (AMD EPYC, Intel Xeon).", "rev-vdW-DF2 single point on a slab, with a search for lower electronic states, 3 runs (72 to 85 atoms): 14 to 344 s each on 16 vCPUs (AMD EPYC).", "r²SCAN+rVV10 single point on a slab, with a search for lower electronic states, 2 runs (72 to 85 atoms): 104 to 216 s each on 16 vCPUs (AMD EPYC, Intel Xeon).", "optB88-vdW single point on a slab, with a search for lower electronic states, 2 runs (72 to 85 atoms): 31 to 82 s each on 16 vCPUs (AMD EPYC, Intel Xeon).", "RPBE single point on a slab, with a search for lower electronic states, 2 runs (72 to 85 atoms): 40 to 69 s each on 16 vCPUs (Intel Xeon).", "rev-vdW-DF2 force constants of an adsorbate by finite differences in the DFT code, 3 runs (85 atoms): 306 to 484 s each on 16 vCPUs (AMD EPYC, Intel Xeon)."]}